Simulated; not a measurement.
{"material": "amorphous Co₅₇B₃₂P₁₁", "nominal_atomic_percent": {"B": 32.0, "Co": 57.0, "P": 11.0}, "how_its_cells_were_made": "The learned potential PET-OMat-S 1.0 cooled 4 melts of about 100 atoms (starting temperature 2500 to 2700 K) at 70 to 73 K/ps, with its pressure corrected to DFT's, to 45% of their starting temperature, and then to 300 K in a few ps. VASP, in r²SCAN at one k-point, with collinear spin from a ferromagnetic start, then relaxed each glass's atoms and volume at 0 K. So fast a quench leaves more disorder than a real glass has, and the composition may really crystallise or unmix.", "cell": "Number 4 of 4. One cell's values scatter about the glass's.", "atoms_in_the_cell": {"B": 32, "Co": 57, "P": 11}, "structure": {"method": "A learned potential's quench, relaxed in r²SCAN by VASP.", "cubic_cell_side_angstrom": 9.671, "positions_angstrom": {"B": [[8.3, 8.59, 8.41], [7.91, 3.18, 1.55], [9.09, 5.41, 9.66], [2.39, 9.48, 6.68], [6.68, 8.78, 9.66], [6.39, 8.55, 3.85], [5.85, 4.28, 8.02], [6.08, 6.24, 1.34], [6.48, 4.16, 4.09], [3.02, 0.38, 8.14], [7.76, 1.63, 8.65], [3.45, 0.08, 5.19], [1.04, 2.64, 9.23], [0.59, 4.28, 8.74], [7.87, 4.98, 1.26], [7.03, 7.68, 1.58], [4.32, 9.19, 1.44], [6.32, 9.19, 5.73], [1.28, 1.67, 1.05], [9.16, 0.4, 8.56], [3.2, 1.56, 4.14], [4.24, 1.74, 7.99], [8.21, 7.19, 7.38], [3.32, 9.21, 9.64], [6.23, 1.21, 5.99], [5.81, 5.43, 9.4], [0.63, 8.05, 1.38], [4.35, 3.42, 7.52], [5.9, 2.52, 4.87], [7.47, 4.09, 7.11], [5.98, 6.14, 5.26], [2.61, 0.46, 1.5]], "Co": [[3.09, 9.31, 3.24], [4.95, 7.61, 2.47], [9.11, 1.67, 0.46], [0.11, 3.95, 1.16], [7.69, 0.47, 4.55], [6.89, 2.3, 3.14], [7.78, 5.24, 5.37], [5.2, 0.63, 4.22], [4.99, 7.63, 9.58], [5.48, 4.25, 5.91], [1.14, 1.06, 7.6], [2.19, 8.02, 5.42], [0.39, 7.21, 9.13], [6.66, 1.88, 0.66], [1.53, 0.72, 5.08], [6.37, 9.54, 1.97], [1.23, 9.5, 9.66], [4.55, 9.57, 6.84], [8.58, 8.91, 0.71], [7.73, 2.78, 5.6], [2.9, 1.71, 9.58], [9.05, 6.48, 1.71], [1.75, 5.64, 4.79], [2.87, 7.97, 8.04], [0.7, 0.23, 2.38], [6.09, 4.27, 1.96], [5.11, 0.42, 9.31], [6.22, 2.32, 7.65], [7.56, 7.71, 5.45], [9.12, 2.85, 7.83], [7.41, 3.97, 9.28], [0.98, 7.57, 3.26], [1.78, 5.48, 7.55], [4.6, 5.52, 3.87], [4.16, 5.43, 8.02], [4.22, 5.66, 1.06], [8.93, 5.34, 7.7], [2.27, 3.12, 7.49], [6.84, 6.33, 3.32], [4.43, 3.17, 3.78], [0.1, 8.62, 6.85], [4.8, 7.89, 4.95], [4.5, 1.49, 1.94], [2.03, 3.09, 4.91], [8.29, 8.35, 3.09], [6.51, 6.02, 7.27], [9.44, 2.18, 3.8], [2.66, 7.82, 1.25], [2.26, 2.49, 2.51], [2.37, 4.13, 0.12], [4.2, 2.1, 5.96], [2.02, 5.47, 2.16], [4.84, 3.24, 9.51], [7.47, 6.77, 9.46], [8.36, 4.37, 3.14], [6.46, 8.4, 7.71], [7.88, 0.56, 7.02]], "P": [[2.54, 6.24, 9.43], [0.48, 6.58, 6.37], [4.67, 7.29, 7.03], [0.3, 2.32, 5.96], [3.06, 7.04, 3.57], [8.27, 0.87, 2.34], [3.88, 3.7, 1.77], [3.26, 4.51, 5.98], [9.06, 6.29, 3.97], [0.86, 4.1, 3.4], [9.64, 9.02, 4.7]]}}, "density": {"method": "The volume that VASP's r²SCAN gave after the learned potential's quench.", "known_error": "Against 31 measured amorphous metals it was 3% high on average, and its root-mean-square error in a change was 9%.", "g_per_cm3": 7.43}}